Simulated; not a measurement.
{"formula": "LaY2ScAs4", "space_group": "P2/m", "property": "orbital make-up of the electronic states", "method": {"name": "r²SCAN+rVV10, with Löwdin's projections of the states", "program": "our DFT code", "known_error": "In our tests on 61 crystals, our DFT code and VASP agreed within 0.05 eV on a centre and 1 point on a share nine times in ten, but another choice of orbitals often changes a share by 10 to 60% of itself, and typically moves a centre by 0.1 eV, or by 0.3 for an early metal's d and 0.7 for a metal's p."}, "notes": ["Our DFT code projects the states on free atoms' orbitals, made orthogonal by Löwdin's method, and our own script averages over energy, so counts and shares are approximate.", "A shell's centre is the mean energy of the middle 80% of its filled states, over all its element's atoms, and its marks are the means around their 10% and 90% points. Its count includes its share of the bonds, so a formally empty shell has one too.", "Energies are from the Fermi level, and states are counted down to −12 eV, or −17 for La 5d, Y 4d, Sc 3d, As 4s and As 4p. A shell may have gaps between its marks, so its centre is a mean and needn't be a level. Weight in a distant band can pull a mark far out, and the centre too.", "Densities of states are of both spins, and are converged to about 5%, except beside narrow peaks and in dips. Those at the Fermi level are averaged over about 0.1 eV, so beside a steep edge they take in its tail.", "The rest of the states lies in shells that aren't named, such as most elements' outer s, or in no orbital, as between the atoms. Most metals' empty p shells aren't projected on, so their neighbours' counts and shares take in part of that weight.", "The d shells of La, Y and Sc are wide enough to take in part of the neighbours' states, so their weight in the filled states and at the Fermi level can be too high.", "The f shell of La is empty in the free atom, so its count is mixed in from other states, and its weight in the filled states and at the Fermi level depends much on the projection."], "structure": {"cell": {"a": 7.129, "b": 4.124, "c": 7.14, "beta": 109.41}, "sites": [["La", "1a", 0, 0, 0], ["Y", "1f", 0, 0.5, 0.5], ["Y", "1g", 0.5, 0, 0.5], ["Sc", "1e", 0.5, 0.5, 0], ["As", "2m", 0.2638, 0, 0.7549], ["As", "2n", 0.2641, 0.5, 0.2546]], "relaxed_in": "r²SCAN+rVV10", "starting_structure": "a calculated one from the Alexandria database"}, "values": {"filled_shells": {"La 5d": {"electrons_per_atom": 2.1, "centre_eV": null, "lower_mark_eV": null, "upper_mark_eV": -1.2}, "La 4f": {"electrons_per_atom": 0.2, "centre_eV": -1.54, "lower_mark_eV": -4.9, "upper_mark_eV": -0.6}, "Y 4d": {"electrons_per_atom": 1.9, "centre_eV": null, "lower_mark_eV": null, "upper_mark_eV": -1.1}, "Sc 3d": {"electrons_per_atom": 1.6, "centre_eV": -2.03, "lower_mark_eV": null, "upper_mark_eV": -1.1}, "As 4s": {"electrons_per_atom": 1.5, "centre_eV": -10.17, "lower_mark_eV": -10.7, "upper_mark_eV": -9.6}, "As 4p": {"electrons_per_atom": 4.0, "centre_eV": -2.16, "lower_mark_eV": -3.5, "upper_mark_eV": -1.0}}, "states_at_the_fermi_level_per_eV_per_atom": 0.082, "mean_states_per_eV_per_atom_in_ranges_from_the_fermi_level": {"−1.5 to 0 eV": 0.46, "−0.3 to 0 eV": 0.072, "0 to 0.3 eV": 0.08, "0 to 1.5 eV": 0.23}, "shares_at_the_fermi_level_percent": {"As 4p": 45, "Y 4d": 23, "La 5d": 13, "Sc 3d": 13, "La 4f": 4, "the rest": 2}, "states_at_the_fermi_level_per_eV_per_atom_of_its_element": {"La 5d": 0.085, "La 4f": 0.025, "Y 4d": 0.076, "Sc 3d": 0.082, "As 4s": 0.0, "As 4p": 0.074}}, "ground_state": {"method": "r²SCAN+rVV10", "program": "our DFT code", "energy_above_hull_meV_per_atom": 62, "magnetic_order": "none"}, "notes_on_the_results": {"notes": ["Part of La 5d lies far down, among the s bands, which pull its lower mark down to −9.6 eV, and can pull its centre too, which comes out at −2.93 eV, so neither is given as a value.", "Part of Y 4d lies far down, among the s bands, which pull its lower mark down to −9.1 eV, and can pull its centre too, which comes out at −2.72 eV, so neither is given as a value.", "Part of Sc 3d lies far down, among the s bands, which pull its lower mark down to −6.3 eV, so that isn't given as a value.", "Within 1.5 eV of the Fermi level the density of states, per eV and atom and averaged over about 0.1 eV, is highest (1.13) at the lower end of that range. Within 1.5 eV of the Fermi level it is lowest (0.065) at −0.05 eV."]}, "run_times": {"this_property": ["Our DFT code, r²SCAN+rVV10 single point with density of states (8 atoms, 324 k-points, 1,600-point k-mesh for the density of states): 44 s on 16 vCPUs (AMD EPYC)."]}}